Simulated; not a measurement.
{"formula": "Mg2TeSe", "space_group": "R-3m", "property": "electric field gradients and quadrupole couplings", "method": {"name": "r²SCAN", "program": "dft", "known_error": "In our tests on 74 crystals, 83 quadrupole couplings of various elements lay typically 10% from the measured ones, and within 25% four times in five, though small ones can be far off."}, "notes": ["The gradients are for atoms at rest. Vzz is the tensor's principal value of largest size. A coupling is the size of eQVzz/h, for the isotope's tabulated quadrupole moment Q (Stone, IAEA, INDC(NDS)-0833, 2021).", "Spin–orbit coupling is left out, which can move the gradients at and beside Te. In our tests it moved some heavy elements' by next to nothing, and Bi's in Bi₂Se₃ by over half.", "The remaining notes are on the crystal's structure and ground state.", "With spin–orbit coupling a gap in r²SCAN is usually too narrow, so it needn't be nearer the real one than the gap without."], "caution": "The crystal's structure or ground state is in some doubt; see the notes after the results.", "structure": {"cell": {"a": 4.042, "c": 19.822}, "sites": [["Mg", "6c", 0, 0, 0.2445], ["Te", "3a", 0, 0, 0], ["Se", "3b", 0, 0, 0.5]], "relaxed_in": "r²SCAN", "starting_structure": "a calculated one from the Alexandria database"}, "values": {"sites": {"Mg": {"Vzz_1e21_V_per_m2": 0.015, "asymmetry": 0.0, "Vzz_axis": "along c", "isotope": "25Mg", "quadrupole_coupling_size_MHz": 0.074, "highest_NQR_line_MHz": 0.022}, "Te": {"Vzz_1e21_V_per_m2": 7.47, "asymmetry": 0.0}, "Se": {"Vzz_1e21_V_per_m2": -4.66, "asymmetry": 0.0}}}, "ground_state": {"method": "r²SCAN", "program": "dft", "energy_above_hull_meV_per_atom": 76, "magnetic_order": "none"}, "notes_on_the_results": {"notes": ["The remaining notes are on the crystal's structure and ground state.", "Another structure of this formula, one from Alexandria in space group I-42d, lies 62 meV per atom below the crystal.", "Without spin–orbit coupling, a narrow gap in r²SCAN of a compound of Sb, Te, Hg or Tl can be too wide as well as too narrow."]}, "run_times": {"this_property": ["r²SCAN single point with electric field gradients (4 atoms, 500 k-points): 6 s on 4 vCPUs (AMD EPYC)."]}}